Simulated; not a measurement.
{"subject": "Diffusion of one H adatom on bare InAs(110)", "series": ["Adatoms on bare InAs(110), in which the adatom changes", "H adatoms on bare faces of compounds and semiconductors, in which the substrate changes"], "substrate": "The cell has In₃₀As₃₀ and one adatom, in 12.90 × 12.16 Å at 90°, and is 24.6 Å high. The slab was cut from the bulk crystal, with 5 atomic layers and a bare, relaxed back. The lowest 2 are held. Its lattice constants are r²SCAN+rVV10's. The clean slab was relaxed in each semilocal method, also from one random shake, which found nothing lower by over 0.02 eV.", "method": {"r²SCAN+rVV10": "Plane-wave PAW in the DFT code, with a cutoff of 510 eV (the middle of a smooth one), 2 × 2 k-points shifted off Γ, Gaussian smearing of 0.01 eV extrapolated to zero, and a dipole correction. Spin is collinear, with a free moment. Each site and saddle is converged to 0.03 eV/Å on DFT's own forces, and each saddle's DFT curvature along its path is negative or nearly zero, unless a doubt says otherwise. Forces had an SCF tolerance of 1e-6 eV an atom, which is looser than the default. Each energy had the default, and the program's search for lower electronic states.", "rev-vdW-DF2": "Converged in the same way in the same cell, with a cutoff of 510 eV. Its points began at r²SCAN+rVV10's, and it had no search of its own for other sites or paths.", "PBEsol": "Converged in the same way in the same cell, with a cutoff of 510 eV. Its points began at r²SCAN+rVV10's, and it had no search of its own for other sites or paths.", "HSE06+D3(BJ)": "Single points on r²SCAN+rVV10's structures, at 510 eV, with the search for lower electronic states. D3 has its published weights, under which its coefficients can jump along a path, so the barriers are HSE06's without it. Only each route's highest saddle was repeated.", "search": "The learned potential PET-MAD-S v1.6.0 and then PET-OMat-S v1.0.0, corrected to this case's 168 r²SCAN+rVV10 points, proposed the structures. From 16 unlike places it found 5 sites and traced 15 paths between sites. Exchange with the surface's atoms isn't covered. Every energy here is DFT's, but which sites a saddle joins, and the stability of each point in other directions, rest on that corrected potential. One more round let routes stop at minima beneath the surface that lie above the lowest site, and gave no clearly lower route on the corrected potential.", "left_out": "The energies have no zero-point or thermal part, and no spin–orbit coupling. The cell is neutral, and the surface has no defects but those named."}, "known_errors": ["Against 87 measured barriers on flat faces, mostly of metals, r²SCAN+rVV10's median error is 26% (0.08 eV), more often too high than too low, which misses our mark of 20%. Between cases that share an adatom or a substrate and differ by over 0.1 eV, it has the right order in 169 of 186 pairs, with a mean error of 47% of the mean difference. The measurements have errors too, and those of different laboratories sometimes differ severalfold. Only 9 of them aren't on metals (Ge(001), Si(001), TiO2(110), graphene), and there the median error is 31% (0.09 eV), or 26% in PBEsol.", "Against 26 measured adsorption energies of metal atoms, nearly all on metals, r²SCAN+rVV10's median error is 26% (0.53 eV; always guessing the measured median gives 15%), and it binds too strongly in 21. That misses our mark of 10%.", "A harder search from other starts, begun on another potential, was made for 19 random cases of this sort (4 slower ones, on the less symmetric faces above all, had not ended, and may do worse). It changed 1 of 18 barriers by over 0.03 eV (+0.12 eV), and 3 more had a value in only one of the searches. Rearranged structures are only met by chance, and it met one over 0.1 eV below the usual search's lowest in 4 of those cases. In one its lowest site was 0.1 eV (3%) lower.", "Thicker or wider slabs of this sort weren't tried with an adatom."], "meanings": "An adsorption energy is from the clean slab and the free atom, and is negative where the atom binds. A barrier for hopping is the highest saddle on the lowest route that was found from the adatom's lowest site to a copy of it, less that site's energy. A structure counts as rearranged, and not as a site, if an atom of the slab has left its place, or if the adatom lies over 2 Å below where it would touch the slab from above (by covalent radii).", "doubts": ["Some of these results are doubtful; see the notes after them."], "energies_eV": {"barrier for hopping, in the easiest direction": {"r²SCAN+rVV10": 0.951, "rev-vdW-DF2": 0.925, "PBEsol": 0.867, "HSE06": 0.974}, "barrier for hopping, in any other direction": {"r²SCAN+rVV10": 1.19, "rev-vdW-DF2": 1.004, "PBEsol": 1.012, "HSE06": 1.304}, "adsorption energy": {"r²SCAN+rVV10": -1.808, "rev-vdW-DF2": -1.908, "PBEsol": -1.808, "HSE06+D3(BJ)": -1.715}}, "agreement_between_methods": ["The barrier for hopping spans 0.107 eV among these 4 methods, or 12% of their mean size.", "The adsorption energy spans 0.193 eV among these 4 methods, or 11% of their mean size.", "They agree on the sign of each energy that more than one of them gives."], "rates_per_second": {"about": "At 25, 100, 250 and 400 °C, for crossing one copy of that saddle from the site that its barrier counts from, by transition-state theory with no tunnelling or recrossing. Every method takes r²SCAN+rVV10's prefactors, which treat the adatom alone, on a held slab, as a quantum harmonic oscillator. The prefactors haven't been checked against measurements, and an error of 0.1 eV in a barrier changes a rate 49-fold at 25 °C and 5.6-fold at 400 °C.", "hopping, in the easiest direction": {"prefactor": "2.0e14, 1.2e14, 6.9e13, 5.3e13 (from vibrations of 15.2, 16.2 and 64.7 THz at the site, and 12.7 and 40.1 THz across the saddle)", "r²SCAN+rVV10": "1.7e-2, 1.7e1, 4.8e4, 4.0e6", "rev-vdW-DF2": "4.6e-2, 3.8e1, 8.5e4, 6.3e6", "PBEsol": "4.4e-1, 2.3e2, 3.1e5, 1.7e7", "HSE06": "6.8e-3, 8.3e0, 2.9e4, 2.7e6", "fastest_over_slowest": "64, 28, 11, 6.3"}, "hopping, in any other direction": {"prefactor": "8.4e14, 3.8e14, 1.7e14, 1.1e14 (from vibrations of 15.2, 16.2 and 64.7 THz at the site, and 16.0 and 18.7 THz across the saddle)", "r²SCAN+rVV10": "6.4e-6, 3.2e-2, 5.8e2, 1.4e5", "rev-vdW-DF2": "9.0e-3, 1.1e1, 3.6e4, 3.4e6", "PBEsol": "6.6e-3, 8.2e0, 3.0e4, 3.0e6", "HSE06": "7.6e-8, 9.4e-4, 4.6e1, 1.9e4", "fastest_over_slowest": "1.2e5, 1.1e4, 7.8e2, 1.8e2"}}, "routes_in_r²SCAN+rVV10": {"barrier for hopping, in the easiest direction": "The route runs along the [1-10] chains. On the corrected potential the route has 4 moves, of 0.3, 3.9, 0.2 and 3.9 Å, and advances by (4.3, 0.0) Å. A move of under 0.3 Å is the surface's own rearrangement, such as a dimer's flip.", "barrier for hopping, in any other direction": "The route runs across the [1-10] chains. On the corrected potential the route has 2 moves, of 3.9 and 3.3 Å, and advances by (0.0, -6.1) Å."}, "sites_and_saddles_in_r²SCAN+rVV10": {"lowest site": {"nearest_neighbours_A": "1 As at 1.51", "height_over_the_clean_slab's_outermost_atom_A": 0.73, "most_displaced_atom_of_the_slab": "In, by 0.88 Å", "adatom's_Bader_charge_e": -0.22, "adatom's_Hirshfeld_moment_muB": 0.0, "cell's_moment_muB": 1.0, "highest_filled_and_lowest_empty_level_at_the_sampled_k_points_from_the_vacuum_eV": {"r²SCAN+rVV10": [-4.56, -3.83], "HSE06+D3(BJ)": [-4.59, -3.65]}, "atoms_around_the_adatom_A": "H 0.00 0.00 0.00; As -0.26 -0.97 -1.13; In -0.18 0.75 -3.17; In 2.15 -1.96 -1.49; In -2.64 -2.39 -0.81; As 4.14 -0.55 -0.70"}, "saddle of the hop in the easiest direction": {"energy_over_the_lowest_site_eV": 0.951, "nearest_neighbours_A": "1 In at 1.81", "height_over_the_clean_slab's_outermost_atom_A": 0.57, "most_displaced_atom_of_the_slab": "In, by 0.50 Å", "adatom's_Bader_charge_e": -0.27, "adatom's_Hirshfeld_moment_muB": 0.08, "cell's_moment_muB": 1.0, "highest_filled_and_lowest_empty_level_at_the_sampled_k_points_from_the_vacuum_eV": {"r²SCAN+rVV10": [-4.85, -4.07], "HSE06+D3(BJ)": [-4.94, -3.84]}, "adatom's_rough_share_of_the_motion_along_the_path": 0.75, "atoms_around_the_adatom_A": "H 0.00 0.00 0.00; In 1.48 -0.01 -1.03; As -1.04 1.69 -0.51; In -3.15 0.37 -1.29; As 1.24 -1.64 -3.04; As 3.40 1.65 -0.55; In -0.89 2.84 -2.91"}, "saddle of the hop in another direction": {"energy_over_the_lowest_site_eV": 1.19, "nearest_neighbours_A": "1 As at 2.12, 1 In at 2.16", "height_over_the_clean_slab's_outermost_atom_A": 0.15, "most_displaced_atom_of_the_slab": "In, by 0.72 Å", "adatom's_Bader_charge_e": -0.24, "adatom's_Hirshfeld_moment_muB": 0.17, "cell's_moment_muB": 1.0, "highest_filled_and_lowest_empty_level_at_the_sampled_k_points_from_the_vacuum_eV": {"r²SCAN+rVV10": [-5.19, -4.8], "HSE06+D3(BJ)": [-5.31, -4.66]}, "adatom's_rough_share_of_the_motion_along_the_path": 0.59, "atoms_around_the_adatom_A": "H 0.00 0.00 0.00; As -0.89 -1.91 -0.25; In 0.79 1.90 -0.64; In -1.05 -0.94 -2.72; As 1.12 0.50 -2.81; In 1.19 -3.41 -0.86; As -1.12 3.66 -0.11; As 3.35 -2.17 -0.17; As -3.23 0.55 -2.60"}, "other site 1": {"energy_over_the_lowest_site_eV": 0.418, "nearest_neighbours_A": "1 In at 1.73", "height_over_the_clean_slab's_outermost_atom_A": 1.24, "most_displaced_atom_of_the_slab": "In, by 0.84 Å", "adatom's_Bader_charge_e": -0.33, "adatom's_Hirshfeld_moment_muB": 0.0, "cell's_moment_muB": 1.0, "highest_filled_and_lowest_empty_level_at_the_sampled_k_points_from_the_vacuum_eV": {"r²SCAN+rVV10": [-5.45, -4.73]}, "atoms_around_the_adatom_A": "H 0.00 0.00 0.00; In 0.22 1.04 -1.36; As -0.06 -0.35 -3.62; As -2.11 2.45 -1.67; As 2.11 2.86 -1.20; As 2.09 -3.23 -1.24; As -2.21 -3.23 -1.23"}}, "clean_surface": {"band_edges_on_a_Γ_centred_2x2_mesh_from_the_vacuum_eV": {"r²SCAN+rVV10": [-5.1, -4.14], "HSE06+D3(BJ)": [-5.23, -3.97]}, "the_same_at_the_k_points_of_the_adatom's_runs,_which_can_miss_the_edges": {"r²SCAN+rVV10": [-5.4, -3.71], "HSE06+D3(BJ)": [-5.54, -3.54]}}, "free_atom": {"moment_muB": {"r²SCAN+rVV10": 1.0, "rev-vdW-DF2": 1.0, "PBEsol": 1.0, "HSE06+D3(BJ)": 1.0}}, "notes_on_the_results": {"doubts": ["The search in r²SCAN+rVV10 ended with a site or path that DFT hadn't converged and that might change a barrier.", "For the saddle of the hop in another direction, the program warned in r²SCAN+rVV10 that it couldn't confirm the electronic state as the lowest.", "For the saddle of the hop in another direction, the program warned in HSE06+D3(BJ) that it couldn't confirm the electronic state as the lowest."]}, "run_times": ["r²SCAN+rVV10 relaxation of a clean slab (60 atoms): 108 s on 16 vCPUs (AMD EPYC).", "search for sites and paths on the learned potential PET-MAD-S v1.6.0 (61 atoms): 239 s on 8 vCPUs (AMD EPYC).", "r²SCAN+rVV10 single points that steer the search in the DFT code, 31 runs (61 atoms): 64 to 427 s each on 16 vCPUs (AMD EPYC, AMD EPYC 9755, Intel Xeon).", "search for sites and paths on the learned potential PET-OMat-S v1.0.0, corrected to the DFT points so far, 10 runs (61 atoms): 357 to 1,310 s each on 8 vCPUs (AMD EPYC).", "r²SCAN+rVV10 points that settle a minimum, and its search for lower states, in the DFT code, 4 runs (61 atoms): 698 to 2,664 s each on 16 vCPUs (AMD EPYC, Intel Xeon).", "r²SCAN+rVV10 points that settle a saddle, and its search for lower states, in the DFT code, 14 runs (61 atoms): 264 to 2,283 s each on 16 vCPUs (AMD EPYC, Intel Xeon).", "search for sites and paths on the learned potential PET-OMat-S v1.0.0, corrected to the DFT points so far, 3 runs (61 atoms): 290 to 408 s each on 16 vCPUs (AMD EPYC).", "r²SCAN+rVV10 single point of a clean slab, with the search for lower states, in the DFT code (60 atoms): 111 s on 16 vCPUs (AMD EPYC).", "r²SCAN+rVV10 states of a free atom in the DFT code (1 atoms): 43 s on 8 vCPUs (AMD EPYC).", "r²SCAN+rVV10 single point of a clean slab, for its band edges, in the DFT code (60 atoms): 16 s on one H200.", "r²SCAN+rVV10 single points for the adatom's vibrations in the DFT code, 3 runs (61 atoms): 288 to 1,086 s each on 16 vCPUs (AMD EPYC, Intel Xeon).", "rev-vdW-DF2 relaxation of a clean slab, 2 runs (60 atoms): 60 to 90 s each on 16 vCPUs (AMD EPYC).", "rev-vdW-DF2 single point of a clean slab, with the search for lower states, in the DFT code (60 atoms): 159 s on 16 vCPUs (Intel Xeon Platinum 8488C).", "rev-vdW-DF2 states of a free atom in the DFT code (1 atoms): 23 s on 8 vCPUs (AMD EPYC).", "rev-vdW-DF2 points that settle a minimum, and its search for lower states, in the DFT code (61 atoms): 943 s on 16 vCPUs (Intel Xeon).", "rev-vdW-DF2 points that settle a saddle, and its search for lower states, in the DFT code, 2 runs (61 atoms): 267 to 856 s each on 16 vCPUs (AMD EPYC, Intel Xeon).", "PBEsol relaxation of a clean slab, 2 runs (60 atoms): 11 to 75 s each on 16 vCPUs (AMD EPYC).", "PBEsol single point of a clean slab, with the search for lower states, in the DFT code (60 atoms): 115 s on 16 vCPUs (AMD EPYC 9755).", "PBEsol states of a free atom in the DFT code (1 atoms): 8 s on 8 vCPUs (AMD EPYC).", "PBEsol points that settle a minimum, and its search for lower states, in the DFT code (61 atoms): 274 s on 16 vCPUs (AMD EPYC).", "PBEsol points that settle a saddle, and its search for lower states, in the DFT code, 2 runs (61 atoms): 274 to 872 s each on 16 vCPUs (AMD EPYC, Intel Xeon).", "HSE06+D3(BJ) single point of a clean slab, with the search for lower states, in the DFT code (60 atoms): 47 s on one H100.", "HSE06+D3(BJ) states of a free atom in the DFT code (1 atoms): 17 s on 8 vCPUs (AMD EPYC).", "HSE06+D3(BJ) single point of a clean slab, for its band edges, in the DFT code (60 atoms): 11 s on one H200.", "HSE06+D3(BJ) single points, with the search for lower states, in the DFT code (61 atoms): 165 s on one H100."]}